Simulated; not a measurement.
{"formula": "Ba2Au3Sb", "space_group": "Fmmm", "property": "plasma frequency and Fermi velocity", "method": {"name": "r²SCAN", "program": "The DFT code and BoltzTraP2 26.3.1", "known_error": "In our tests on 28 metals, its plasma frequencies missed the measured ones by 13% in the median and were mostly too high, most of all in the magnets Fe and FeSn, at 1.7 and 2.6 times the measured."}, "notes": ["BoltzTraP2 interpolated the bands from 258 irreducible k-points. The sums over the Fermi surface are at 300 K, without spin–orbit coupling. The plasma frequency is Drude's, unscreened. All electrons are taken to have one mean free path λ, which isn't calculated. Correlations that make electrons heavier are left out."], "structure": {"cell": {"a": 8.882, "b": 9.66, "c": 16.786}, "sites": [["Ba", "8f", 0.25, 0.25, 0.25], ["Ba", "8g", 0.2366, 0, 0], ["Au", "8i", 0, 0, 0.167], ["Au", "16m", 0, 0.2499, 0.4171], ["Sb", "8i", 0, 0, 0.3351]], "relaxed_in": "r²SCAN", "starting_structure": "a calculated one from the Alexandria database"}, "values": {"plasma_frequency_eV": 2.79, "rms_fermi_velocity_1e5_m_per_s": 5.14, "resistivity_times_mean_free_path_1e-16_ohm_m2": 39.1, "lowest_plasma_frequency_eV": 1.05, "highest_plasma_frequency_eV": 3.38, "resistivity_times_mean_free_path_along_best_axis_1e-16_ohm_m2": 26.6, "resistivity_times_mean_free_path_along_worst_axis_1e-16_ohm_m2": 183}, "ground_state": {"method": "r²SCAN", "program": "dft", "energy_above_hull_meV_per_atom": 50, "magnetic_order": "none"}, "notes_on_the_results": {"notes": ["The plasma frequency is 3.38 eV along c, 3.30 along b and 1.05 along a, with a root mean square of 2.79. On their own k-mesh, these sums have 0.34 states per eV and atom at the Fermi level.", "The resistivity times λ is 26.6 × 10⁻¹⁶ Ω m² along c, 29.8 along b and 183 along a, with a harmonic mean of 39.1."]}, "run_times": {"this_property": ["r²SCAN single point with band energies, 5 runs (12 atoms, 128 k-points): from 12 s (bands at 50 k-points) to 44 s (bands at 320 k-points) on 16 vCPUs, summing to 2.2 min.", "BoltzTraP2, band interpolation and Boltzmann transport, 3 runs (12 atoms, 3 bands): from 3 s (50 irreducible k-points) to 4 s (258 irreducible k-points) on 4 vCPUs (AMD EPYC), summing to 11 s.", "Together these used 35 vCPU-minutes."]}}